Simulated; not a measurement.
{"formula": "HfMoAl", "space_group": "Imma", "property": "Bader charges", "method": {"name": "r²SCAN, with Bader's analysis of an all-electron density by linearised augmented plane waves (LAPW), on the structure that was relaxed by PAW", "program": "The DFT code, after a first analysis in the DFT code", "known_error": "LAPW is used since a transition metal here has several Al neighbours, and the boundary between them is sensitive to the density near Al. We give no figure for LAPW's own error, and these values are for one functional, one volume and one k-mesh, and for its default basis. The DFT code warns that the density near some atoms is so flat that even a small error or strain could create a maximum there, and change an atom's charge by over 1 e."}, "notes": ["A Bader charge is not an oxidation state: in a salt it's usually smaller, and in an alloy it also counts how the atoms share the space.", "Our own script averages the atoms' charges, and gives any maximum of the density on a bond between two like atoms of a non-metal or metalloid to those atoms.", "Electrons between the atoms, as in an electride, count as an atom's unless the density has a maximum there.", "The values leave out spin–orbit coupling."], "structure": {"cell": {"a": 5.263, "b": 5.297, "c": 7.54}, "sites": [["Hf", "4e", 0, 0.25, 0.6196], ["Mo", "4c", 0.25, 0.25, 0.25], ["Al", "4a", 0, 0, 0]], "relaxed_in": "r²SCAN", "starting_structure": "a calculated one from the Open Quantum Materials Database"}, "values": {"mean_charges_e": {"Hf": 1.24, "Mo": -2.0, "Al": 0.76}, "mean_basin_volumes_Å3": {"Hf": 16.0, "Mo": 25.2, "Al": 11.4}}, "ground_state": {"method": "r²SCAN", "program": "dft", "energy_above_hull_meV_per_atom": 13, "magnetic_order": "none"}, "notes_on_the_results": {"notes": ["No other run in this record confirms LAPW's figures."]}, "run_times": {"this_property": ["r²SCAN single point with Bader charges (6 atoms, 10×10×10 k-mesh): 2.7 min on 4 vCPUs (AMD EPYC).", "r²SCAN all-electron LAPW single point with Bader charges (6 atoms, 10×10×10 k-mesh): 73 s on 16 vCPUs (Intel Xeon).", "Together these used 30 vCPU-minutes."]}}